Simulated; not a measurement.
{"formula": "La2MgFe2", "space_group": "Cmmm", "property": "relaxed structure and formation energy", "method": {"name": "r²SCAN", "program": "dft", "known_error": "On magnetic metals in our tests, it missed measured formation enthalpies by 0.08 eV per atom and volumes by 2% on average. Its competing phases and elements may have used any of our builds. Put on one zero, their energies agreed within 0.13 meV per atom in nine of ten, but about one magnetic run in fifty ended in another state."}, "notes": ["DFT took every step of the relaxation. No distortion of lower symmetry was looked for, except any that an order of spins or orbitals brings, so the crystal may be unstable against one.", "The hull is built from a list of measured and predicted phases of these elements, in the same method. Most of those were relaxed by a learned potential and then loosely by DFT, which in a few left the potential's cell as it was.", "In our tests the cohesive energies of 22 transition metals missed by 0.4 eV per atom on average, and a compound carries its elements' errors in proportion.", "The states at the Fermi level are averaged over about 0.1 eV.", "Our list of phases has no other structure of this formula, so none was compared.", "r²SCAN puts the magnetic metals Cr, Fe and Co too low in energy beside many of their compounds, so one that has been made can seem unstable, most of all where that element is among its competing phases. In our tests, the formation energies of CoSb, Co₂P, Zr₂Co, HfCo₂, FeGe, FeSi and Cr₃Si lay about 0.1 to 0.2 eV per atom above measured ones, but those of Pt's alloys with Cr or Fe (CrPt₃, FePt, FePt₃ and Fe₃Pt) lay about as far below.", "r²SCAN can give a metal moments that are too large, or that the real one lacks, and can choose the wrong order."], "caution": "Some of these results are doubtful; see the notes after them.", "values": {"formation_energy_eV_per_atom": 0.139, "energy_above_hull_meV_per_atom": 194, "cohesive_energy_eV_per_atom": 3.64, "band_gap_eV": 0.0, "states_at_fermi_level_per_eV_per_atom": 0.63, "unenhanced_sommerfeld_coefficient_mJ_per_K2_per_mol_of_atoms": 1.48, "density_g_per_cm3": 5.44, "volume_Å3_per_atom": 25.25, "magnetic_order": "ferromagnetic", "kind_of_order_is_decided_in_this_method": true, "net_moment_μB_per_formula_unit": 4.11, "dimensions_of_bonding": 3, "is_polar": false, "nearest_neighbours_Å": {"Fe–Fe": 2.5, "La–Fe": 3.03, "Mg–Fe": 3.09}, "neighbours": {"La": "6 Fe (2 at 3.03 and 4 at 3.10 Å), 4 Mg at 3.56 Å and 5 La (2 at 3.93, 2 at 3.99 and 1 at 4.08 Å)", "Mg": "2 Fe at 3.09 Å (180° apart) and 8 La at 3.56 Å", "Fe": "2 Fe at 2.50 Å (120° apart), 6 La (2 at 3.03 and 4 at 3.10 Å) and 1 Mg at 3.09 Å"}, "shortest_distances_of_other_pairs_Å": {"Mg–Mg": 3.93}, "lowest_mixture_of_other_formulas": [{"formula": "Fe", "share_of_atoms": 0.4}, {"formula": "La4Mg", "space_group": "I4/mmm", "share_of_atoms": 0.333, "formation_energy_eV_per_atom": -0.065, "structure_is_from": "the Materials Project"}, {"formula": "LaMg", "space_group": "Pm-3m", "share_of_atoms": 0.267, "formation_energy_eV_per_atom": -0.125, "structure_is_from": "the Materials Project"}], "energy_above_that_mixture_meV_per_atom": 194}, "structure": {"cell": {"a": 4.322, "b": 14.866, "c": 3.93}, "sites": [["La", "4i", 0, 0.1372, 0], ["Mg", "2c", 0.5, 0, 0.5], ["Fe", "4j", 0, 0.292, 0.5]], "relaxed_in": "r²SCAN", "before_relaxation": {"source": "a guess, made by putting other elements into a known structure and scaling its cell", "space_group": "Cmmm", "cell": {"a": 4.014, "b": 14.452, "c": 4.124}, "sites": [["La", "4i", 0, 0.1386, 0], ["Mg", "2c", 0.5, 0, 0.5], ["Fe", "4j", 0, 0.2862, 0.5]]}}, "notes_on_the_results": {"notes": ["Started from a learned potential's guess instead, DFT relaxes the crystal into another form, which isn't clearly lower.", "The formation energy is relative to double hcp La, hcp Mg and ferromagnetic bcc Fe."]}, "run_times": {"relaxation_and_ground_state": ["The learned potential PET-OMat, first guess at the structure, which DFT may not use (5 atoms): 7 s on 4 vCPUs (AMD EPYC).", "r²SCAN single point, 35 runs: from 7 s (5 atoms, 72 k-points, spin-polarised) to 42 s (5 atoms, 864 k-points, spin-polarised) on 4 vCPUs (AMD EPYC), summing to 11 min.", "r²SCAN single point, 13 runs (spin-polarised): from 7 s (10 atoms, 144 k-points, light settings) to 59 s (20 atoms, 216 k-points) on 16 vCPUs (AMD EPYC), summing to 3.4 min.", "r²SCAN relaxation, 10 runs (spin-polarised): from 11 s (5 atoms, 320 k-points, 5 steps) to 35 s (10 atoms, 192 k-points, 9 steps) on 16 vCPUs (AMD EPYC), summing to 3.9 min.", "r²SCAN relaxation, 2 runs (5 atoms, spin-polarised): 17 s (120 k-points, 2 steps) and 25 s (189 k-points, 7 steps) on 4 vCPUs (AMD EPYC).", "r²SCAN single point with band energies (5 atoms, 672 k-points, bands at 310 k-points, spin-polarised): 16 s on 16 vCPUs (AMD EPYC).", "Together these used 2.8 vCPU-hours."]}}